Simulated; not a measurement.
{"formula": "Ag4Zn15Al", "space_group": "P4/mmm", "property": "Bader charges", "method": {"name": "r²SCAN, with Bader's analysis of the density", "program": "our DFT code", "known_error": "In our tests on over 100 crystals, our DFT code's and VASP's mean charges of an element differed by 0.01 e in the median, and by about 0.3 e at most, in perchlorates, where our DFT code's match a calculation with all the electrons."}, "notes": ["Sites are numbered by element in the order of the structure's list, and are given only where an element's atoms differ by 0.05 e or more.", "A Bader charge is not an oxidation state: in a salt it's usually smaller, and in an alloy it also counts how the atoms share the space.", "Our own script averages the atoms' charges, and gives any maximum of the density on a bond between two like atoms of a non-metal or metalloid to those atoms.", "Electrons between the atoms, as in an electride, count as an atom's unless the density has a maximum there."], "structure": {"cell": {"a": 3.878, "c": 19.729}, "sites": [["Ag", "2g", 0, 0, 0.1999], ["Ag", "2g", 0, 0, 0.4009], ["Zn", "1c", 0.5, 0.5, 0], ["Zn", "2e", 0, 0.5, 0.5], ["Zn", "2h", 0.5, 0.5, 0.2012], ["Zn", "2h", 0.5, 0.5, 0.3998], ["Zn", "4i", 0, 0.5, 0.0981], ["Zn", "4i", 0, 0.5, 0.3005], ["Al", "1a", 0, 0, 0]], "relaxed_in": "r²SCAN", "starting_structure": "a calculated one from the Alexandria database"}, "values": {"mean_charges_e": {"Ag": -0.35, "Zn": 0.04, "Al": 0.81}, "charges_of_unlike_sites_e": {"Zn1": -0.26, "Zn2": 0.12, "Zn3": 0.13, "Zn4": 0.13, "Zn5": -0.09, "Zn6": 0.12}, "mean_basin_volumes_Å3": {"Ag": 17.8, "Zn": 14.2, "Al": 12.1}}, "ground_state": {"method": "r²SCAN", "program": "our DFT code", "energy_above_hull_meV_per_atom": 50, "magnetic_order": "none"}, "run_times": {"this_property": ["Our DFT code, r²SCAN single point with Bader charges (20 atoms, 864 k-points): 58 s on 16 vCPUs (Intel Xeon)."]}}